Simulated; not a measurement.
{"fragment": "CH2CH2I", "formula": "C2H4I", "covered_by": "hfac*, 2 in the cell, or 1.3 a nm²", "abbreviations": {"hfac": "hexafluoroacetylacetonate, C5HO2F6"}, "face": "Rh(111)", "about": "Part of a network of reactions for the thermal atomic layer deposition of Rh on itself. The slab was cut from the crystal at rev-vdW-DF2's lattice (a = 3.811 Å), and is 6.6 Å thick, with its lowest 50% of atoms held. In rev-vdW-DF2's tests of this slab with Cl, CO and an adatom, a finer k-mesh than the energies' moved an energy of adsorption by up to 0.01 eV (0.6%), a wider cell (where the site was the same) by 0.04 eV (2.1%), and more held layers by 0.06 eV (3.0%), where the percentages are of those energies' mean size. The clean slab has no moment in rev-vdW-DF2, but r²SCAN+rVV10 has a magnetic state that is 3 meV an atom lower, which isn't used.", "method": "Plane-wave PAW DFT in our DFT code. rev-vdW-DF2 made the structures and vibrations, from starts that learned potentials proposed, and r²SCAN+rVV10, optB88-vdW and RPBE are single points on those structures. optB88-vdW is close kin to rev-vdW-DF2, so their agreement shows little. RPBE has no dispersion, so it binds large fragments too weakly, to the slab and to each other. A star marks what is adsorbed. Energies are electronic, with no zero-point energy unless they say so. PET-MAD ran with D3 dispersion. The slab is Rh100, with its lowest 50 atoms held, in a cell of 1.57 nm² by 25 Å, with a dipole correction. Its k-mesh is 2×2 shifted for structures and 3×3 for energies, which are extrapolated from a Gaussian smearing of 0.2 eV. Each energy had a search for lower electronic states. rev-vdW-DF2's also tested for a magnet, and the other methods have spin only where it found one. In a bond or a structure the slab's atoms are marked (s) and the layer's (l), and z is from the slab's highest atom under the layer alone. Atoms count as bonded within 1.22 times the sum of their covalent radii plus 0.1 Å, and hollows of different stacking aren't told apart. Wavenumbers are with the slab held still, so by the reduced mass the stretch of a bond to one of its atoms is too low, by up to about half where that atom is much the lighter. The layer is held still too, so the stretch of a heavy atom's bond to one of its light atoms can be several times too low. The layer's copies are spectators, and whatever the equation names is added to them. Every structure has that same count, which stay whole on the slab but are arranged anew, and its energy is taken against the layer alone, as its own search arranged it, which needn't be the lowest way. What is added can squeeze the spectators into the rest of a small cell, which can cost more than on a wide face at this coverage. Only a metal atom that is added, bare or in a complex, may bond to spectators, and not if one of its ligands is their like. Any other bond to one counts as another species, and so as another step. Whether such a layer would form, or last at a process's temperature, isn't tested here.", "the_layer_alone_in_rev-vdW-DF2": {"copies_by_their_bonds": {"C to 1 Rh (×3); O to 1 Rh; O to 2 Rh": 2}}, "known_errors": ["Against 9 binding energies of H, O and small molecules on Ru, Rh and Ir, derived from measurements, the mean absolute error was 0.33 eV (29% of the mean size) in rev-vdW-DF2, 0.49 (43%) in r²SCAN+rVV10, 0.33 (29%) in optB88-vdW and 0.29 (25%) in RPBE. In rev-vdW-DF2, all of them were too strong. RPBE's error is mostly that of NH₃ and two alkanes, which it binds too weakly or not at all. In rev-vdW-DF2, 7 differences between them of over 0.2 eV (0.61 on average) were 25% off, and 100% had the right sign. So rev-vdW-DF2 missed our pass mark (0.2 eV and 25%, with differences under 50% off and 85% right in sign). Trends between faces are barely tested. No measured case had a halogen, a precursor or a large ligand, or was on Mo or a compound.", "That check is of clean faces. Among spectators only two values were checked, water's binding among O on Ru and CO's barrier to burning among O on Rh (with 0.44 of a layer, against the measured 0.5), and the mean absolute error was 0.18 eV (20% of the mean size) in rev-vdW-DF2, 0.33 (37%) in r²SCAN+rVV10, 0.18 (21%) in optB88-vdW and 0.27 (30%) in RPBE. These are too few for a pass.", "A lower arrangement may exist. A fragment that is no step's reactant has seldom had such a start.", "Of 161 random states and tops on covered faces, a search twice as long from another seed found one lower by over 0.1 eV for 29 (18%), by 1.12 eV at most, and only a higher one for 25. It found one for 1 of the 2 that had none.", "In 14 random cases with no spin in the narrower cells, VASP's r²SCAN+rVV10 gave the saddles' heights over their two ends within 0.008 eV of this program's on average (1.0% of their mean size), and 0.04 eV at worst."], "search": "The learned potential PET-MAD relaxed 73 starts, and then 32 changes to the lowest. Some were set aside, as it broke up (20 starts). Another learned potential relaxed the lowest again. DFT relaxed 4 of the proposed structures.", "reaction": "2 CH4(g) + HI(g) → CH2CH2I* + 2.5 H2(g)", "its_energy_eV": {"covered": {"rev-vdW-DF2": 0.3, "r²SCAN+rVV10": 0.27, "optB88-vdW": 0.25, "RPBE": 1.83, "range": "1.58 eV, 238% of their mean size (0.05 eV without RPBE)", "signs": "agree"}}, "in_rev-vdW-DF2": {"bonded": "C to 1 Rh; I to 3 Rh", "bonds_to_the_slab_Å": {"C1–Rh(s)": [2.11], "I7–Rh(s)": [2.64, 2.74, 3.09]}, "own_bonds_Å": {"C1–H2": 1.1, "C1–H3": 1.1, "C1–C4": 1.49, "C4–H5": 1.1, "C4–H6": 1.1, "C4–I7": 2.25}, "bader_charge_e": 0.25, "bader_charges_e": {"C1": -0.12, "H2": 0.03, "H3": 0.04, "C4": -0.12, "H5": 0.06, "H6": 0.05, "I7": 0.3}, "work_function_eV": {"the_layer_alone": 5.93, "with_it": 5.43}, "wavenumbers_cm-1": "54 64 95 109 170 256 375 450 602 771 967 976 1026 1094 1201 1371 1398 2918 2956 2981 3038", "to_the_nearest_spectators_Å": ["I7–O(l) 3.07", "I7–F(l) 3.93"], "structure_Å": "C1 0.00 0.00 1.97; H2 -1.08 -0.04 2.20; H3 0.37 1.02 2.17; C4 0.77 -0.95 2.82; H5 1.86 -0.88 2.74; H6 0.44 -1.01 3.87; I7 0.37 -3.05 2.09; Rh(s) 0.23 -0.31 -0.10; Rh(s) 1.62 -2.70 -0.21; Rh(s) 0.25 -5.08 -0.23; Rh(s) -1.08 -2.68 -0.21; O(l) -1.59 -5.36 1.63; F(l) 4.27 -2.99 2.59"}, "notes": ["On the clean face it relaxed to C2H4* + I*.", "Some of the clean face's values are from a cell of another width."], "doubts": ["Some of these results are doubtful; see the notes after them."], "notes_on_the_results": {"doubts": ["In rev-vdW-DF2 2 of 4 starts of CH2CH2I* didn't stay as they were. The lowest of those became C2H4* + I*, 1.52 eV below the given state, which may be short-lived."]}, "run_times": ["a search for a fragment's layers with the learned potential PET-MAD (184 atoms): 4,902 s on 16 vCPUs (AMD EPYC).", "anneals by molecular dynamics, and relaxations with a learned potential, and not DFT (128 atoms): 99 s on one shared H100.", "relaxations with a learned potential, and not DFT, 2 runs (128 to 135 atoms): 1 to 2 s each on one shared H100.", "rev-vdW-DF2 relaxation of a slab in our DFT code, 8 runs (128 to 135 atoms): 282 to 1,823 s each on 16 vCPUs (AMD EPYC, Intel Xeon).", "rev-vdW-DF2 single point on a slab in our DFT code, with a search for lower electronic states, 5 runs (128 to 135 atoms): 104 to 2,424 s each on 16 vCPUs (AMD EPYC, Intel Xeon).", "a search for a fragment's poses with the learned potential PET-MAD (107 atoms): 522 s on 16 vCPUs (Intel Xeon).", "a search for a fragment's poses among spectators with the learned potential PET-MAD (135 atoms): 860 s on 16 vCPUs (AMD EPYC).", "r²SCAN+rVV10 single point on a slab in our DFT code, with a search for lower electronic states, 2 runs (128 to 135 atoms): 423 to 762 s each on 16 vCPUs (AMD EPYC, Intel Xeon).", "optB88-vdW single point on a slab in our DFT code, with a search for lower electronic states, 2 runs (128 to 135 atoms): 548 to 850 s each on 16 vCPUs (Intel Xeon).", "RPBE single point on a slab in our DFT code, with a search for lower electronic states, 2 runs (128 to 135 atoms): 91 to 128 s each on 16 vCPUs (AMD EPYC).", "rev-vdW-DF2 force constants of an adsorbate by finite differences in our DFT code, 2 runs (135 atoms): 634 to 942 s each on 16 vCPUs (AMD EPYC)."]}